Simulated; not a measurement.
{"formula": "Tl2LaMnBr8", "space_group": "P-1", "property": "electric field gradients and quadrupole couplings", "method": {"name": "r²SCAN+U+rVV10 (U = 1.7 eV on Mn)", "program": "dft", "known_error": "In our tests on 74 crystals, none a known magnet or with a U, 83 quadrupole couplings lay typically 10% from the measured ones, but small ones can be far off, and in four salts with nearly degenerate d orbitals Fe's Mössbauer splittings were mostly 1.6 to 3 times too large."}, "notes": ["The gradients are for atoms at rest. Vzz is the tensor's principal value of largest size. A coupling is the size of eQVzz/h, for the isotope's tabulated quadrupole moment Q (Stone, IAEA, INDC(NDS)-0833, 2021). A site's number counts its element's sites in the structure's order.", "Spin–orbit coupling is left out, which can move the gradients at and beside Tl. In our tests it moved some heavy elements' by next to nothing, and Bi's in Bi₂Se₃ by over half.", "We haven't compared a gradient at Tl with measurement, so the known error doesn't cover it.", "The gradients are those of the magnetic state, whose order, uneven filling of the orbitals or slight distortion can give a site a gradient or an asymmetry that the structure's symmetry forbids. Where it makes a site's atoms differ, the largest is given. An NQR line leaves out the hyperfine field of that order, which would split it.", "The remaining notes are on the crystal's structure and ground state.", "In our tests on five chlorides and bromides, the gap in r²SCAN with a U was up to 1.5 eV too narrow.", "r²SCAN+U+rVV10 can choose the wrong magnetic order, or give one to a crystal that really has none."], "caution": "Some of these results are doubtful; see the notes after them.", "structure": {"cell": {"a": 6.765, "b": 7.241, "c": 8.389, "alpha": 77.5, "beta": 74.47, "gamma": 87.7}, "sites": [["Tl", "2i", 0.5628, 0.5268, 0.705], ["La", "1a", 0, 0, 0], ["Mn", "1b", 0, 0, 0.5], ["Br", "2i", 0.1296, 0.6823, 0.5689], ["Br", "2i", 0.2711, 0.0769, 0.2141], ["Br", "2i", 0.2175, 0.6459, 0.0144], ["Br", "2i", 0.2674, 0.143, 0.658]], "relaxed_in": "r²SCAN+U+rVV10 (U = 1.7 eV on Mn)", "starting_structure": "a calculated one from the Alexandria database"}, "values": {"sites": {"Tl": {"Vzz_1e21_V_per_m2": 10.2, "asymmetry": 0.11}, "La": {"Vzz_1e21_V_per_m2": 11.3, "asymmetry": 0.41, "isotope": "139La", "quadrupole_coupling_size_MHz": 56.4, "highest_NQR_line_MHz": 11.9}, "Mn": {"Vzz_1e21_V_per_m2": -1.93, "asymmetry": 0.16, "isotope": "55Mn", "quadrupole_coupling_size_MHz": 15.4, "highest_NQR_line_MHz": 4.6}, "Br1": {"Vzz_1e21_V_per_m2": 37.2, "asymmetry": 0.05, "Vzz_axis": "towards a neighbouring Mn", "isotope": "79Br", "quadrupole_coupling_size_MHz": 278, "highest_NQR_line_MHz": 139}, "Br2": {"Vzz_1e21_V_per_m2": 24.5, "asymmetry": 0.7, "Vzz_axis": "towards a neighbouring Mn", "isotope": "79Br", "quadrupole_coupling_size_MHz": 183, "highest_NQR_line_MHz": 98.8}, "Br3": {"Vzz_1e21_V_per_m2": 7.63, "asymmetry": 0.89, "Vzz_axis": "at 18° to its shortest bond (to La)", "isotope": "79Br", "quadrupole_coupling_size_MHz": 57.0, "highest_NQR_line_MHz": 32.0}, "Br4": {"Vzz_1e21_V_per_m2": -13.7, "asymmetry": 0.52, "Vzz_axis": "at 83° to its shortest bond (to Mn)", "isotope": "79Br", "quadrupole_coupling_size_MHz": 102, "highest_NQR_line_MHz": 53.3}}}, "ground_state": {"method": "r²SCAN+U+rVV10", "program": "dft", "energy_above_hull_meV_per_atom": 113, "magnetic_order": "ferromagnetic", "kind_of_order_is_decided_in_this_method": false}, "notes_on_the_results": {"notes": ["By Löwdin's projections, Br1's p orbital along the axis of Vzz holds 1.59 electrons, and the two across it 1.89 each on average; Br2's p orbital along the axis of Vzz holds 1.69 electrons, and the two across it 1.84 each on average; Br4's p orbital along the axis of Vzz holds 1.89 electrons, and the two across it 1.77 each on average. These counts move charge from anions to cations, so they compare only between sites with like neighbours, and to about 0.03 electron. In our tests such counts followed large changes of a gradient, but not always those of about 10%.", "Where the asymmetry is near 1, Vzz's sign and axis say little.", "The remaining notes are on the crystal's structure and ground state.", "The crystal's relaxation moved far from the starting structure.", "The magnetic order is undecided, since the lowest states are too close to rank with confidence.", "The electrons with a U may settle in several states, and this is the lowest that a search found in this cell."]}, "run_times": {"this_property": ["r²SCAN+U+rVV10 single point with electric field gradients (12 atoms, 112 k-points, spin-polarised): 55 s on 16 vCPUs (Intel Xeon).", "r²SCAN+U+rVV10 single point (12 atoms, 112 k-points, spin-polarised): 75 s on 16 vCPUs (Intel Xeon).", "Together these used 35 vCPU-minutes."]}}